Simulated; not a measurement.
{"formula": "Y3Cu2Zn9", "space_group": "Immm", "property": "orbital make-up of the electronic states", "method": {"name": "r²SCAN, with Löwdin's projections of the states", "program": "our DFT code", "known_error": "In our tests on 61 crystals, our DFT code and VASP agreed within 0.05 eV on a centre and 1 point on a share nine times in ten, but another choice of orbitals often changes a share by 10 to 60% of itself, and typically moves a centre by 0.1 eV, or by 0.3 for an early metal's d and 0.7 for a metal's p."}, "notes": ["Our DFT code projects the states on free atoms' orbitals, made orthogonal by Löwdin's method, and our own script averages over energy, so counts and shares are approximate.", "A shell's centre is the mean energy of the middle 80% of its filled states, over all its element's atoms, and its marks are the means around their 10% and 90% points. Its count includes its share of the bonds, so a formally empty shell has one too.", "In our tests against measurement (in arXiv:1505.05245 and arXiv:2007.11150), r²SCAN put the d states of Zn and Cd 1.6 to 3.2 eV too high.", "Energies are from the Fermi level, and states are counted down to −12 eV, or −17 for Y 4d and Zn 3d. A shell may have gaps between its marks, so its centre is a mean and needn't be a level. Weight in a distant band can pull a mark far out, and the centre too.", "Densities of states are of both spins, and are converged to about 5%, except beside narrow peaks and in dips. Those at the Fermi level are averaged over about 0.1 eV, so beside a steep edge they take in its tail.", "The d shell of Y is wide enough to take in part of the neighbours' states, so its weight in the filled states and at the Fermi level can be too high."], "caution": "Some of these results are doubtful; see the notes after them.", "values": {"filled_shells": {"Y 4d": {"electrons_per_atom": 2.8, "centre_eV": -2.15, "lower_mark_eV": -6.2, "upper_mark_eV": -0.2}, "Cu 3d": {"electrons_per_atom": 9.8, "centre_eV": -3.07, "lower_mark_eV": -3.8, "upper_mark_eV": -2.4}, "Zn 3d": {"electrons_per_atom": 10.0, "centre_eV": -7.46, "lower_mark_eV": -7.9, "upper_mark_eV": -6.9}}, "states_at_the_fermi_level_per_eV_per_atom": 0.49, "mean_states_per_eV_per_atom_in_ranges_from_the_fermi_level": {"−1.5 to 0 eV": 0.47, "−0.3 to 0 eV": 0.51, "0 to 0.3 eV": 0.46, "0 to 1.5 eV": 0.37}, "shares_at_the_fermi_level_percent": {"Y 4d": 55, "Cu 3d": 3, "Zn 3d": 1, "the rest": 41}, "states_at_the_fermi_level_per_eV_per_atom_of_its_element": {"Y 4d": 1.24, "Cu 3d": 0.092, "Zn 3d": 0.011}}, "structure": {"cell": {"a": 4.294, "b": 8.731, "c": 12.713}, "sites": [["Y", "2a", 0, 0, 0], ["Y", "4i", 0, 0, 0.2984], ["Cu", "4h", 0, 0.1832, 0.5], ["Zn", "2d", 0.5, 0, 0.5], ["Zn", "8l", 0, 0.2827, 0.1314], ["Zn", "8l", 0, 0.3574, 0.341]], "relaxed_in": "r²SCAN", "starting_structure": "a calculated one from the Alexandria database"}, "ground_state": {"method": "r²SCAN", "program": "our DFT code", "energy_above_hull_meV_per_atom": 29, "magnetic_order": "none"}, "notes_on_the_results": {"notes": ["Within 1.5 eV of the Fermi level the density of states, per eV and atom and averaged over about 0.1 eV, is highest (0.56) at −0.80 eV. Within 1.5 eV of the Fermi level it is lowest (0.27) at +1.35 eV.", "The rest of the states lies in shells that aren't named, such as most elements' outer s, or in no orbital, as between the atoms. At the Fermi level it is so large that the named shells are a poor description. Most metals' empty p shells aren't projected on, so their neighbours' counts and shares take in part of that weight."]}, "run_times": {"this_property": ["Our DFT code, r²SCAN single point with density of states (14 atoms, 9×9×9 k-mesh, 17×17×17 k-mesh for the density of states): 1.7 min on 16 vCPUs (AMD EPYC)."]}}